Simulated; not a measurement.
{"formula": "Sr3Fe2O5", "space_group": "Cmmm", "property": "surface energy and band edges", "of": {"face": "(1 1 0)", "termination": "half a plane of Sr, with O at 0.38 Å, Sr at 0.75 Å and O at 1.23 Å beneath it as cut"}, "method": {"name": "r²SCAN+U (U = 2.5 eV on Fe) on a slab", "program": "dft", "known_error": "Magnets with a gap are untested, and on ten faces of other crystals ionisation energies were on average 0.8 eV too low in r²SCAN and 0.4 eV off in HSE06, and up to 1.7 and 1.1 too low. No slab in those tests had a U."}, "notes": ["The slab was started in the crystal's magnetic order, and no other was tried at the face.", "The moments are sizes, for each element's outermost atoms, however deep those lie. Each is within a sphere whose radius is about 0.4 of its atom's shortest bond, so a change in that bond at the face changes the value by that alone.", "The cut leaves half of one plane on each side, and a face that ends in a whole plane can have very different values.", "The cut breaks 22.4 Sr–O (2.61 to 2.63 Å) and 5.6 Fe–O (2.02 Å) bonds per nm², for the two new faces together.", "In the slab's middle, the orbitals that have a U started from the crystal's own filling. Near its faces they went on from a thinner slab's, which had started from that too. The free atoms were slightly shaken. The outer ions' other fillings weren't searched, and one may lie lower.", "The slab is bare and stoichiometric. A learned potential (PET-OMat) chose its cut and starting positions, from which r²SCAN+U relaxed it, with its middle held. A reconstruction may have been missed.", "The remaining notes are on the crystal's structure and ground state.", "A real form can lie above another if it is made at high pressure or temperature. DFT can also misrank two forms, as r²SCAN puts rutile above anatase, and hcp Co above bcc.", "In our tests on oxides, the gap in r²SCAN with a U missed measured ones by 0.5 eV on average, and was about as often too wide as too narrow.", "r²SCAN+U can choose the wrong magnetic order, or give one to a crystal that really has none."], "caution": "Some of these results are doubtful; see the notes after them.", "structure": {"cell": {"a": 4.047, "b": 20.872, "c": 3.361}, "sites": [["Sr", "2a", 0, 0, 0], ["Sr", "4i", 0, 0.1878, 0], ["Fe", "4j", 0, 0.4035, 0.5], ["O", "2c", 0.5, 0, 0.5], ["O", "4j", 0, 0.0958, 0.5], ["O", "4j", 0, 0.3083, 0.5]], "relaxed_in": "r²SCAN+U (U = 2.5 eV on Fe)", "starting_structure": "a calculated one from the Materials Project", "slab": {"atoms": 100, "thickness_A": 19.9, "surface_cell": {"a": 6.72, "b": 10.63, "gamma": 90.0}}}, "values": {"surface_energy_J_per_m2": null, "ionisation_energy_eV": 2.89, "electron_affinity_eV": 1.45, "gap_at_face_eV": 1.44, "tensile_surface_stress_averaged_over_directions_N_per_m": 1.1, "outer_atoms_move_out_from_slab_middle_A": {"Sr": -0.1}, "moment_within_spheres_of_topmost_atoms_μB": {"Fe": 3.17}, "their_moment_within_spheres_in_the_crystal_μB": {"Fe": 3.37}}, "ground_state": {"method": "r²SCAN+U", "program": "dft", "energy_above_hull_meV_per_atom": 88, "magnetic_order": "antiferromagnetic"}, "notes_on_the_results": {"notes": ["Those differ slightly, which adds to the error of any difference between the runs, and can by itself fail a check.", "Relaxed in a learned potential, the crystal would itself distort in this face's cell. That may have lowered the surface energy by up to 0.14 J/m², so it isn't given as a value. The slab's free planes may have distorted too, so its other values are less sure.", "A calculation of the band edges in HSE06 failed.", "The surface stress isn't converged with thickness: a thinner slab gives 1.4 N/m.", "Another cut of this face, which the learned potential puts about as low or lower, wasn't calculated to the end or failed a check.", "The remaining notes are on the crystal's structure and ground state.", "Another structure of this formula, one from the Materials Project in space group Immm, lies 73 meV per atom below the crystal.", "The lowest calculated mixture of competing phases rests on the fitted energy of Fe, with which that metal's compounds are usually off by 0.1 eV for each of its atoms, and seldom by over 0.3. Alloys and other metal-rich compounds of Fe are left out in r²SCAN+U, and one of them might lower the mixture."]}, "run_times": {"this_property": ["The learned potential PET-OMat, first guess at the structure, which DFT may not use (20 atoms): 12 s on 4 vCPUs (AMD EPYC).", "The learned potential PET-OMat, screening and relaxations of candidate slabs, 5 runs: from 1.7 min (at most 96 atoms, 1 face) to 6.8 min (at most 200 atoms, 5 faces) on 16 vCPUs (AMD EPYC), summing to 17 min.", "r²SCAN+U relaxation in a fixed cell, 10 runs (spin-polarised): from 42 s (20 atoms, 42 k-points, 6 steps) to 6.6 min (100 atoms, 8 k-points, cell with vacuum, 6 steps) on 16 vCPUs (AMD EPYC), summing to 32 min.", "r²SCAN+U single point, 15 runs (spin-polarised): from 9 s (20 atoms, 54 k-points) to 4.0 min (120 atoms, 6 k-points, cell with vacuum) on 16 vCPUs (AMD EPYC), summing to 24 min.", "r²SCAN+U single point (20 atoms, 42 k-points, spin-polarised): 21 s on 4 vCPUs (AMD EPYC).", "r²SCAN+U single point with band energies, 4 runs (spin-polarised, cell with vacuum): from 6.2 min (100 atoms, 6 k-points, bands at 17 k-points) to 11 min (120 atoms, 6 k-points, bands at 17 k-points) on 16 vCPUs (AMD EPYC), summing to 32 min.", "r²SCAN+U single point with band energies (20 atoms, 30 k-points, bands at 1 k-point, spin-polarised): 18 s on 4 vCPUs (AMD EPYC).", "HSE06 single point with band energies (20 atoms, 30 k-points, bands at 2 k-points, spin-polarised): 61 s on 16 vCPUs (AMD EPYC).", "HSE06 single point, with its SCF unconverged (60 atoms, 4 k-points, spin-polarised, cell with vacuum): 15 min on 16 vCPUs (AMD EPYC).", "HSE06 single point, unfinished, 2 runs (60 atoms, 4 k-points, spin-polarised, cell with vacuum): 10 to 20 h each on 16 vCPUs (AMD EPYC).", "r²SCAN+U relaxation in a fixed cell, with its SCF unconverged (80 atoms, 4 k-points, spin-polarised, cell with vacuum): 22 min on 16 vCPUs (AMD EPYC).", "r²SCAN+U relaxation in a fixed cell (80 atoms, 4 k-points, spin-polarised, cell with vacuum, 7 steps): 62 min on 32 vCPUs (AMD EPYC).", "HSE06 single point (80 atoms, 2 k-points, spin-polarised, cell with vacuum): 45 min on 32 vCPUs (Intel Xeon).", "Together these used 575 vCPU-hours.", "These runs were for 5 cuts of its faces together."]}}